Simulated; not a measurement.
{"formula": "Ba(O2)2", "space_group": "P2_1/c", "property": "band gap and magnetic moments under pressure", "method": {"name": "r²SCAN, from cells of slightly less and more volume with the shape and atoms relaxed, at 0 K", "program": "dft", "known_error": "In our tests of r²SCAN on nine mostly stiff crystals without moments, the gap's dE/d ln V was on average 1.0 eV from the measured one and its dE/dP 7 meV per GPa, though a soft crystal's error per GPa can be many times that, and those tests say nothing of a magnet's slopes."}, "notes": ["The remaining notes are on the crystal's structure and ground state.", "Where the moments lie on non-metals, the gap in r²SCAN can be far narrower than a hybrid functional's.", "r²SCAN can choose the wrong magnetic order, or give one to a crystal that really has none."], "caution": "Some of these results are doubtful; see the notes after them.", "values": {"gap_slope_with_pressure_meV_per_GPa": -23.9, "gap_slope_with_log_volume_eV": 0.67, "least_direct_gap_slope_with_log_volume_eV": 0.3, "log_moment_slope_with_log_volume": 0.05, "hydrostatic_bulk_modulus_GPa": 27.8}, "structure": {"cell": {"a": 4.229, "b": 10.236, "c": 8.099, "beta": 104.63}, "sites": [["Ba", "4e", 0.1848, 0.1618, 0.3193], ["O", "4e", 0.1315, 0.0728, 0.7303], ["O", "4e", 0.2267, 0.7081, 0.5076], ["O", "4e", 0.2945, 0.0129, 0.6326], ["O", "4e", 0.4209, 0.7122, 0.4024]], "relaxed_in": "r²SCAN", "starting_structure": "a calculated one from the Alexandria database"}, "ground_state": {"method": "r²SCAN", "program": "dft", "energy_above_hull_meV_per_atom": 57, "band_gap_eV": 0.66, "magnetic_order": "ferromagnetic", "kind_of_order_is_decided_in_this_method": false}, "notes_on_the_results": {"notes": ["With 2% less and more volume (steps of 0.02 in ln V), and the shape and atoms relaxed, in the same magnetic order, the pressure changes by +0.57 and −0.55 GPa, which is a bulk modulus of 27.8 GPa. Each 1% of volume changes a by 0.18%, b by 0.12% and c by 0.69%, and the angles too.", "The r²SCAN gap changes by −16 meV when squeezed and by +11 meV when stretched, so dE/d ln V is 0.67 eV and dE/dP is −23.9 meV per GPa.", "The least direct gap changes by −8 meV when squeezed and by +4 meV when stretched, so its dE/d ln V is 0.30 eV and its dE/dP is −10.8 meV per GPa. The two sides differ, so that slope is rough.", "The integral of the spin density's size, which is 0.43 μB per atom, changes by −0.09% when squeezed and by +0.09% when stretched, so d ln m/d ln V is 0.05. The net moment doesn't change.", "A slope of under 1 eV in the volume is within the method's error, so even its sign is unsure.", "The remaining notes are on the crystal's structure and ground state.", "Started from a learned potential's guess instead, DFT relaxes the crystal into another form, with space group P2_1/c and 16.13 Å³ per atom, which is 14 meV per atom lower, and which the energy above the hull doesn't count."]}, "run_times": {"this_property": ["r²SCAN relaxation in a fixed cell, 9 runs (20 atoms, 108 k-points, spin-polarised): from 23 s (2 steps) to 44 s (5 steps) on 16 vCPUs (AMD EPYC), summing to 4.8 min.", "r²SCAN single point with band energies, 3 runs (20 atoms, 108 k-points, bands at 41 k-points, spin-polarised): 22 to 24 s each on 16 vCPUs (AMD EPYC), summing to 68 s.", "Together these used 95 vCPU-minutes."]}}